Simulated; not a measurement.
{"formula": "Na3NbO4", "space_group": "C2/m", "property": "spin–orbit splittings at the band edges", "method": {"name": "r²SCAN with spin–orbit coupling", "program": "dft", "known_error": "In our tests on 11 semiconductors with no atom heavier than tellurium, r²SCAN's split-off energies were typically 5% under the measured ones (in Carrier and Wei, arXiv:cond-mat/0403409), while its gaps are usually too narrow, and its spin splittings have had only one test against measurement (Sakano et al., arXiv:1205.3005)."}, "notes": ["The bands, and so the gap, were made self-consistent with spin–orbit coupling, with no atom moved.", "The crystal has an inversion, which with time reversal keeps every level twofold, so no band's spins are split.", "Coordinates of k are in the reciprocal axes of the conventional cell.", "The remaining notes are on the crystal's structure and ground state.", "In a wide-gap oxide of Ti, V, Nb, Ta, Mo or W, the gap in r²SCAN is typically 0 to 15% below the measured edge of absorption, by our tests."], "structure": {"cell": {"a": 11.077, "b": 12.959, "c": 5.717, "beta": 109.3}, "sites": [["Na", "2a", 0, 0, 0], ["Na", "2b", 0, 0.5, 0], ["Na", "4f", 0.25, 0.25, 0.5], ["Na", "4g", 0, 0.2408, 0], ["Na", "4h", 0, 0.124, 0.5], ["Na", "8j", 0.2456, 0.3734, 0.0203], ["Nb", "4h", 0, 0.3662, 0.5], ["Nb", "4i", 0.2388, 0, 0.47], ["O", "4i", 0.1546, 0, 0.7074], ["O", "4i", 0.3872, 0, 0.3016], ["O", "8j", 0.1042, 0.271, 0.7258], ["O", "8j", 0.1202, 0.3881, 0.3092], ["O", "8j", 0.1455, 0.1082, 0.2682]], "relaxed_in": "r²SCAN", "starting_structure": "a measured one from the Crystallography Open Database"}, "values": {"r²SCAN_gap_without_the_coupling_eV": 4.5, "r²SCAN_gap_with_the_coupling_eV": 4.5, "valence_top_at": "zone-boundary point k = (0, 1, 0)", "conduction_bottom_at": "near k = (0.83, 0, −0.38)", "valence_spin_splitting_meV": 0, "valence_spin_splitting_coefficient_α_eV_Å": 0, "conduction_spin_splitting_meV": 0, "conduction_spin_splitting_coefficient_α_eV_Å": 0}, "ground_state": {"method": "r²SCAN", "program": "dft", "energy_above_hull_meV_per_atom": 0, "magnetic_order": "none"}, "notes_on_the_results": {"notes": ["Without the coupling, neither edge is a threefold level that lies clear of the other bands, so no split-off energy is given."]}, "run_times": {"this_property": ["r²SCAN+SOC single point with band energies (32 atoms, 32 k-points, with a search for the band edges over many further k-points): 26 s on 16 vCPUs (AMD EPYC)."]}}